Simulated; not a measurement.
{"formula": "La4YAg", "space_group": "P4/mmm", "property": "magnetic moments under pressure", "method": {"name": "r²SCAN, from cells of slightly less and more volume with the shape and atoms relaxed, at 0 K", "program": "dft", "known_error": "In our tests of r²SCAN on three strongly magnetic metals, the net moment's fall with pressure was within 12% of the measured one in two of them, but three times too small in YFe₂, and in 29 crystals whose d ln m/d ln V was 1 or more, another meta-GGA found no magnetic order in half, and typically differed by a factor of two in the rest."}, "notes": ["The remaining notes are on the crystal's structure and ground state.", "r²SCAN can give a metal moments that are too large, or that the real one lacks, and can choose the wrong order."], "structure": {"cell": {"a": 3.795, "c": 14.283}, "sites": [["La", "2g", 0, 0, 0.3658], ["La", "2h", 0.5, 0.5, 0.1811], ["Y", "1a", 0, 0, 0], ["Ag", "1d", 0.5, 0.5, 0.5]], "relaxed_in": "r²SCAN", "starting_structure": "a calculated one from the Alexandria database"}, "values": {"log_moment_slope_with_log_volume": 1.44, "hydrostatic_bulk_modulus_GPa": 31.3}, "ground_state": {"method": "r²SCAN", "program": "dft", "energy_above_hull_meV_per_atom": 27, "magnetic_order": "ferrimagnetic"}, "notes_on_the_results": {"notes": ["With 2% less and more volume (steps of 0.02 in ln V), and the shape and atoms relaxed, in the same magnetic order, the pressure changes by +0.64 and −0.62 GPa, which is a bulk modulus of 31.3 GPa. Each 1% of volume changes a by 0.33% and c by 0.33%.", "The integral of the spin density's size, which is 0.67 μB per atom, changes by −3.08% when squeezed and by +2.67% when stretched, so d ln m/d ln V is 1.44. The net moment changes by −0.012 and +0.006 μB per formula unit."]}, "run_times": {"this_property": ["r²SCAN relaxation in a fixed cell, 5 runs (6 atoms, 486 k-points, spin-polarised): from 20 s (1 step) to 47 s (3 steps) on 16 vCPUs (Intel Xeon), summing to 3.3 min."]}}